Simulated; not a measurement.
{"formula": "Ba3Hf2MoO9", "space_group": "C2/m", "property": "phonon spectrum", "method": {"name": "harmonic phonons by finite displacements in r²SCAN+U", "program": "The DFT code for the forces and phonopy 4.13 for the interpolation, with our own scripts for the force constants and sums", "known_error": "In our tests of r²SCAN on magnetic insulators, mostly with a U, the highest optical frequency at Γ, without any longitudinal shift, was typically 1% from the measured one and at worst 35% (17 crystals), and the entropy, which lacks the spins' part, up to 22% too low (4)."}, "notes": ["The force constants are from frozen waves at 6 distinct wavevectors, on a superlattice that is at least 11 Å across.", "The LO–TO splitting is from Born charges and ε∞ found by perturbation theory with PBEsol+U, on the crystal as relaxed in PBEsol+U, with a U of 4.38 eV on Mo, so the longitudinal modes and the highest frequency are less sure than the rest.", "The sums over the modes are given whether or not the crystal survives to each temperature, and leave out anharmonicity, thermal expansion and the spins' part.", "An instability between the calculated wavevectors could be missed, as could a weak one to a uniform strain.", "The Debye temperature is that of a Debye spectrum with the same mean frequency, and can lie far from the usual one, which rests on the sound waves.", "The dispersion's lines are in the reciprocal axes of the conventional cell, and run from Γ up to the wave that doubles the primitive cell. A point with * is interpolated, which is least sure for the lowest branches, and can make a real mode imaginary. At ζ = 0 the longitudinal modes have their shift for that direction.", "Wavevectors q are in the reciprocal axes of the conventional cell.", "The values leave out spin–orbit coupling.", "The remaining notes are on the crystal's structure and ground state.", "The gap in r²SCAN+U may be too narrow, but a U on Mo or W can also open a gap in a crystal that is really a metal.", "r²SCAN+U can choose the wrong magnetic order, or give one to a crystal that really has none.", "With a U, an order of the d orbitals can distort a crystal far more than it really does."], "caution": "Some of these results are doubtful; see the notes after them.", "values": {"has_imaginary_modes": false, "highest_frequency_cm-1": 809, "optical_frequencies_at_gamma_cm-1": [95, 96, 98, 99, 102, 103, 117, 117, 123, 146, 147, 153, 154, 155, 156, 194, 195, 207, 219, 224, 227, 239, 244, 268, 282, 288, 316, 323, 347, 366, 370, 397, 409, 505, 514, 517, 542, 563, 573, 588, 772, 798], "frequencies_at_zone_boundary_cm-1": {"q = (0, 0, 1/2)": [66, 67, 73, 75, 88, 96, 99, 103, 108, 111, 111, 112, 130, 134, 137, 145, 146, 154, 205, 208, 226, 233, 237, 242, 255, 270, 283, 287, 289, 328, 330, 361, 366, 392, 409, 417, 522, 527, 533, 534, 573, 595, 725, 725, 809], "q = (1, 0, 0)": [79, 80, 81, 92, 92, 93, 95, 97, 102, 116, 130, 138, 153, 154, 162, 169, 189, 199, 206, 215, 218, 221, 240, 243, 267, 285, 287, 303, 309, 313, 330, 343, 347, 404, 424, 431, 483, 520, 529, 539, 571, 577, 728, 739, 793], "q = (1/2, 1/2, 0)": [81, 82, 83, 88, 89, 93, 95, 96, 108, 120, 129, 133, 149, 152, 167, 168, 189, 200, 206, 213, 214, 236, 240, 277, 280, 290, 291, 301, 324, 324, 326, 341, 359, 401, 414, 417, 491, 519, 528, 540, 544, 598, 742, 760, 773], "q = (1, 0, 1/2)": [84, 85, 89, 92, 93, 93, 94, 101, 112, 116, 141, 144, 152, 154, 157, 181, 184, 191, 191, 210, 210, 226, 232, 232, 265, 272, 279, 292, 299, 317, 333, 350, 352, 415, 418, 433, 507, 511, 524, 532, 544, 576, 711, 766, 786], "q = (1/2, 1/2, 1/2)": [85, 87, 89, 91, 91, 93, 94, 98, 104, 119, 141, 141, 159, 159, 160, 176, 182, 190, 195, 218, 233, 242, 252, 260, 265, 274, 288, 292, 308, 321, 341, 342, 358, 390, 421, 422, 494, 497, 525, 536, 569, 584, 741, 754, 774]}, "dispersion_cm-1": {"(ζ, 0, 0)": {"ζ = 0": [0, 0, 0, 95, 97, 98, 99, 102, 103, 117, 119, 132, 146, 147, 153, 154, 155, 156, 194, 206, 207, 219, 227, 238, 244, 268, 274, 283, 288, 323, 347, 365, 370, 393, 397, 409, 512, 514, 542, 563, 573, 588, 665, 772, 798], "ζ = 1/2*": [50, 54, 87, 90, 95, 96, 97, 100, 101, 120, 121, 127, 136, 156, 159, 171, 175, 187, 192, 203, 206, 221, 245, 250, 254, 269, 275, 278, 290, 337, 342, 354, 359, 397, 413, 420, 514, 515, 526, 539, 575, 587, 686, 767, 795], "ζ = 1": [79, 80, 81, 92, 92, 93, 95, 97, 102, 116, 130, 138, 153, 154, 162, 169, 189, 199, 206, 215, 218, 221, 240, 243, 267, 285, 287, 303, 309, 313, 330, 343, 347, 404, 424, 431, 483, 520, 529, 539, 571, 577, 728, 739, 793]}, "(0, ζ, 0)": {"ζ = 0": [0, 0, 0, 95, 97, 98, 99, 102, 103, 117, 123, 126, 147, 147, 153, 154, 155, 156, 195, 207, 219, 224, 227, 239, 240, 262, 271, 282, 316, 323, 347, 366, 369, 391, 397, 409, 505, 517, 542, 563, 570, 588, 683, 772, 798], "ζ = 1/2*": [76, 78, 86, 90, 91, 92, 97, 98, 110, 128, 128, 131, 157, 157, 157, 166, 186, 199, 202, 206, 209, 262, 264, 267, 271, 279, 288, 307, 310, 325, 329, 340, 359, 406, 412, 418, 495, 511, 514, 545, 564, 588, 745, 763, 770], "ζ = 1": [79, 80, 81, 92, 92, 93, 95, 97, 102, 116, 130, 138, 153, 154, 162, 169, 189, 199, 206, 215, 218, 221, 240, 243, 267, 285, 287, 303, 309, 313, 330, 343, 347, 404, 424, 431, 483, 520, 529, 539, 571, 577, 728, 739, 793]}, "(0, 0, ζ)": {"ζ = 0": [0, 0, 0, 95, 97, 98, 99, 102, 103, 117, 120, 130, 146, 147, 153, 154, 155, 156, 194, 207, 218, 219, 227, 239, 244, 251, 268, 288, 312, 323, 347, 365, 370, 392, 397, 409, 509, 514, 542, 561, 573, 588, 675, 772, 798], "ζ = 1/4*": [41, 41, 68, 88, 89, 95, 106, 107, 108, 111, 119, 121, 124, 126, 130, 155, 156, 187, 188, 201, 224, 228, 232, 244, 249, 257, 268, 286, 311, 325, 335, 365, 368, 392, 399, 416, 514, 517, 539, 550, 573, 592, 691, 757, 804], "ζ = 1/2": [66, 67, 73, 75, 88, 96, 99, 103, 108, 111, 111, 112, 130, 134, 137, 145, 146, 154, 205, 208, 226, 233, 237, 242, 255, 270, 283, 287, 289, 328, 330, 361, 366, 392, 409, 417, 522, 527, 533, 534, 573, 595, 725, 725, 809]}}, "density_of_states": {"bin_width_cm-1": 50, "percent_of_modes": [0, 15, 14, 12, 10, 11, 8, 4, 6, 1, 8, 4, 0, 0, 3, 4, 0]}, "mean_frequency_cm-1": 290, "mean_frequency_by_element_cm-1": {"Ba": 104, "Hf": 167, "Mo": 250, "O": 384}, "debye_temperature_of_the_mean_frequency_K": 557, "widest_gap_cm-1": 58, "branch_groups": [{"branches": 36, "range_cm-1": [0, 433], "kinetic_energy_percent": {"O": 50, "Ba": 25, "Hf": 17}}, {"branches": 6, "range_cm-1": [483, 600], "kinetic_energy_percent": {"O": 98}}, {"branches": 3, "range_cm-1": [658, 809], "kinetic_energy_percent": {"O": 98}}], "zero_point_energy_meV_per_atom": 54.0, "vibrational_free_energy_meV_per_atom": {"50 K": 54, "100 K": 51, "200 K": 39, "298 K": 18, "600 K": -86, "1000 K": -280}, "vibrational_entropy_J_per_K_mol_atoms": {"50 K": 2.0, "100 K": 7.1, "200 K": 16.9, "298 K": 24.5, "600 K": 40.2, "1000 K": 52.5}, "isochoric_heat_capacity_J_per_K_mol_atoms": {"50 K": 4.5, "100 K": 10.7, "200 K": 17.5, "298 K": 20.6, "600 K": 23.6, "1000 K": 24.4}, "isochoric_specific_heat_at_298_K_J_per_g_K": 0.306, "mean_on_site_force_constant_N_per_m": {"Ba": 102, "Hf": 365, "Mo": 417, "O": 171}, "rms_displacement_along_one_axis_at_298_K_Å": {"Ba": 0.078, "Hf": 0.052, "Mo": 0.051, "O": 0.086}, "rms_displacement_along_one_axis_at_0_K_Å": {"Ba": 0.036, "Hf": 0.026, "Mo": 0.029, "O": 0.059}, "rms_displacement_by_axis_at_298_K_Å": {"Ba": {"a": 0.078, "b": 0.078, "c": 0.078}, "Hf": {"a": 0.052, "b": 0.052, "c": 0.052}, "Mo": {"a": 0.05, "b": 0.051, "c": 0.051}, "O": {"a": 0.086, "b": 0.087, "c": 0.086}}}, "structure": {"cell": {"a": 10.204, "b": 5.84, "c": 7.188, "beta": 90.74}, "sites": [["Ba", "2a", 0, 0, 0], ["Ba", "4i", 0.3327, 0, 0.664], ["Hf", "4i", 0.333, 0, 0.1683], ["Mo", "2c", 0, 0, 0.5], ["O", "2b", 0, 0.5, 0], ["O", "4e", 0.25, 0.25, 0], ["O", "4i", 0.1698, 0, 0.3343], ["O", "8j", 0.0798, 0.2457, 0.6643]], "relaxed_in": "r²SCAN+U (U = 2.7 eV on Mo)", "starting_structure": "a calculated one from the Alexandria database"}, "ground_state": {"method": "r²SCAN+U", "program": "dft", "energy_above_hull_meV_per_atom": 5, "magnetic_order": "antiferromagnetic"}, "notes_on_the_results": {"notes": ["The optical frequencies at Γ are without the shift of the longitudinal modes, which takes none above the highest.", "The zone's boundary is listed only where a wave doubles the cell. The softest mode there has 62% of its kinetic energy on Ba and 33% on Hf, and moves the atoms mostly along b. Ba moves furthest.", "The forces are those of its calculated antiferromagnetic order at 0 K.", "Its d or f orbitals are ordered, and how its modes split depends on which of their states the search found.", "The remaining notes are on the crystal's structure and ground state.", "The crystal's relaxation began in space group P-3m1 with 15 atoms in the primitive cell, and didn't keep that symmetry."]}, "run_times": {"this_property": ["r²SCAN+U single point, 130 runs (spin-polarised): from 47 s (30 atoms, 64 k-points) to 3.4 min (60 atoms, 32 k-points) on 16 vCPUs, summing to 4.4 h.", "PBEsol+U single point, 2 runs (30 atoms, 24 k-points, spin-polarised): 32 to 35 s each on 4 vCPUs (AMD EPYC).", "PBEsol+U single point (30 atoms, 108 k-points, spin-polarised): 41 s on 16 vCPUs (AMD EPYC).", "PBEsol+U search for the lowest filling of the orbitals (30 atoms, 9 k-points, spin-polarised, light settings): 1.9 min on 4 vCPUs (AMD EPYC).", "PBEsol+U relaxation (30 atoms, 24 k-points, spin-polarised, 7 steps): 22 s on 16 vCPUs (AMD EPYC).", "PBEsol+U single point with band energies, 2 runs (30 atoms, 108 k-points, spin-polarised): 43 s (bands at 21 k-points) and 60 s (bands at 74 k-points) on 16 vCPUs (AMD EPYC).", "PBEsol+U DFPT permittivity and Born charges with their ground state (30 atoms, 60 k-points, further k-points of its own for the field's response, spin-polarised): 8.4 min on 16 vCPUs (AMD EPYC).", "phonopy, phonon spectrum and thermal properties from given force constants (15 atoms): 5 s on 4 vCPUs (AMD EPYC).", "phonopy, phonon density of states from given force constants (15 atoms): 3 s on 4 vCPUs (AMD EPYC).", "phonopy, phonon dispersion from given force constants (15 atoms): 2 s on 4 vCPUs (AMD EPYC).", "Together these used 74 vCPU-hours."]}}